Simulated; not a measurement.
{"formula": "Ta6WFe", "space_group": "I4/mmm", "property": "magnetic ordering temperature, exchange couplings and magnons", "method": {"name": "r²SCAN linear response, with a classical Monte Carlo", "program": "The DFT code and UppASD 6.0.2"}, "notes": ["The spins are turned slightly, with all the electrons free to relax, and the energy is mapped on E = −Σ J e·e over pairs of unit vectors, so a positive J favours parallel spins.", "The model leaves out anisotropy, which can hold a collinear order against a small gain.", "The Curie–Weiss temperature is much rougher than an ordering temperature, and can have the wrong sign where couplings compete.", "A coupling's neighbours are the number of such pairs that an atom of its first site has, on average.", "The values leave out spin–orbit coupling.", "The remaining notes are on the crystal's structure and ground state.", "r²SCAN puts the magnetic metals Cr, Fe and Co too low in energy beside many of their compounds, so one that has been made can seem unstable, most of all where that element is among its competing phases.", "r²SCAN can give a metal moments that are too large, or that the real one lacks, and can choose the wrong order."], "caution": "Some of these results are doubtful; see the notes after them.", "structure": {"cell": {"a": 4.521, "c": 13.215}, "sites": [["Ta", "4e", 0, 0, 0.2487], ["Ta", "8g", 0, 0.5, 0.1182], ["W", "2a", 0, 0, 0], ["Fe", "2b", 0, 0, 0.5]], "relaxed_in": "r²SCAN", "starting_structure": "a guess, made by putting other elements into a known structure and scaling its cell"}, "values": {"neel_temperature_K": null, "mean_field_temperature_K": null, "curie_weiss_temperature_K": 178, "model_keeps_the_order": false, "magnon_bandwidth_meV": null, "mean_spins_by_hirshfeld_partitioning_μB": {"Fe": 1.7}, "chief_couplings": [{"pair": "Fe–Fe", "distance_Å": 4.52, "neighbours": 4, "spins": "opposed", "J_meV": -1.6}, {"pair": "Fe–Fe", "distance_Å": 6.39, "neighbours": 4, "spins": "parallel", "J_meV": 14.6}, {"pair": "Fe–Fe", "distance_Å": 7.34, "neighbours": 4, "spins": "opposed", "J_meV": 0.45}, {"pair": "Fe–Fe", "distance_Å": 7.34, "neighbours": 4, "spins": "parallel", "J_meV": 0.33}, {"pair": "Fe–Fe", "distance_Å": 9.04, "neighbours": 4, "spins": "parallel", "J_meV": -1.7}, {"pair": "Fe–Fe", "distance_Å": 9.73, "neighbours": 16, "spins": "half opposed", "J_meV": -0.12}, {"pair": "Fe–Fe", "distance_Å": 12.79, "neighbours": 2, "spins": "parallel", "J_meV": -1.4}, {"pair": "Fe–Fe", "distance_Å": 12.79, "neighbours": 2, "spins": "parallel", "J_meV": -0.9}]}, "ground_state": {"method": "r²SCAN", "program": "dft", "energy_above_hull_meV_per_atom": 44, "magnetic_order": "antiferromagnetic", "kind_of_order_is_decided_in_this_method": false}, "notes_on_the_results": {"notes": ["In this calculation it is a metal. The spins of Fe are given the atoms' own moments, by Hirshfeld's partitioning, since the DFT code's figure for the moment that turns with each is much smaller, or of the other sign. The magnons depend on that choice, and are rough.", "All of one atom's couplings add up to: Fe +56.2 meV. In such a sum each counts as positive where it favours this order. The model fades them out between 12 and 24 Å, and each sum is of the faded ones, though the chief couplings are given whole. In the model, parallel spins lie 4.9 meV per spin above this order, with the structure held.", "Cooled in UppASD, the model ends in a spiral or canted state, 0.90 meV per spin below this order. That gain is 3.1% of the cooled state's energy. In that state the Fe–Fe pairs at 13.97 Å that are opposed in this order have a mean cosine of +1.00, and the Fe–Fe pairs at 14.68 Å that are parallel in this order have a mean cosine of −1.00.", "In a classical Monte Carlo (UppASD) the cooled state orders at 135 K, against 223 K in mean field. Since that state isn't the collinear order that was calculated, neither of its temperatures is given as a value.", "The response is on a k-mesh of 384 points, with a smearing of 0.1 eV.", "A metal's distant couplings converge slowly. In our test on 142 metals of up to 16 atoms, by the force theorem, a k-mesh 1.5 times as fine, with the couplings faded out by 36 Å, changed the mean-field temperature by a median 1%. It changed those stiffnesses and magnon speeds that we would give as values by a median 3%, and one in ten by over 14%, and it reversed the order's stability against small turns in 9 of the metals.", "The remaining notes are on the crystal's structure and ground state.", "The magnetic order is undecided, since the lowest states are too close to rank with confidence."]}, "run_times": {"this_property": ["r²SCAN single point (16 atoms, 72 k-points, spin-polarised, light settings): 23 s on 4 vCPUs (Intel Xeon).", "r²SCAN single point with exchange couplings (16 atoms, 384 k-points, spin-polarised): 17 min on 16 vCPUs (Intel Xeon).", "UppASD, classical Heisenberg Monte Carlo temperature scan with the model's ground state (2 spins and 434 couplings per cell, supercells of some thousands of spins): 7.2 min on 2 vCPUs (Intel Xeon).", "Together these used 4.8 vCPU-hours."]}}